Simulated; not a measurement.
{"formula": "CuNbO3", "space_group": "R-3c", "property": "effective masses", "method": {"name": "r²SCAN without spin–orbit coupling or phonons, as the bare bands' conductivity masses, averaged over each edge's carriers at 300 K", "program": "The DFT code and BoltzTraP2 26.3.1"}, "notes": ["A carrier's mass is the harmonic mean over directions.", "The distance to the next band is the least at one k-point, among the states within 0.1 eV of the edge.", "Coordinates of k are in the reciprocal axes of the conventional cell.", "The remaining notes are on the crystal's structure and ground state.", "r²SCAN binds monovalent Cu in oxides too weakly against divalent Cu and the metal, by about 0.1 eV for each Cu atom in our test against measurement. So it makes Cu₂O unstable against CuO and Cu, though the real one is stable.", "r²SCAN puts Cu's and Ag's filled d levels too high, so such a compound's gap is typically 0.8 to 1.5 eV too narrow, and can close."], "caution": "Some of these results are doubtful; see the notes after them.", "structure": {"cell": {"a": 5.179, "c": 14.231}, "sites": [["Cu", "6a", 0, 0, 0.25], ["Nb", "6b", 0, 0, 0], ["O", "18e", 0.3809, 0, 0.25]], "relaxed_in": "r²SCAN", "starting_structure": "a calculated one from the Open Quantum Materials Database"}, "values": {"electron_mass_mₑ": 0.6, "electron_masses_by_direction_mₑ": {"in the ab plane": 0.78, "along c": 0.41}, "electron_density_of_states_mass_mₑ": 1.9, "effective_density_of_conduction_states_at_300_K_per_cm3": 6.4e+19, "conduction_bottom_at": "zone-boundary point k = (0, 0.5, 1)", "distance_to_the_next_conduction_band_eV": 0.88, "hole_mass_mₑ": 3.3, "hole_masses_by_direction_mₑ": {"in the ab plane": 2.9, "along c": 4.2}, "hole_density_of_states_mass_mₑ": 11, "effective_density_of_valence_states_at_300_K_per_cm3": 9.3e+20, "valence_top_at": "near k = (0, 0.45, 0.09)", "distance_to_the_next_valence_band_eV": 0.01}, "ground_state": {"method": "r²SCAN", "program": "dft", "energy_above_hull_meV_per_atom": 81, "magnetic_order": "none"}, "notes_on_the_results": {"notes": ["The gap of these bands, 0.43 eV, is well under HSE06's with spin–orbit coupling, 1.37, so their edges may be other states than the real ones, or have other shapes.", "The remaining notes are on the crystal's structure and ground state.", "Another structure of this formula, a measured one (COD 1530352) in space group C2/m, lies 48 meV per atom below the crystal."], "on_the_method": {"known_error": "We have no test on bands as narrow as its holes', whose masses depend strongly on the functional, and whose real carriers often hop as small polarons."}}, "run_times": {"this_property": ["r²SCAN single point with band energies, 2 runs (10 atoms, 6×6×6 k-mesh): 8 s (bands at 1 k-point) and 15 s (bands at 55 k-points) on 4 vCPUs (AMD EPYC).", "r²SCAN single point with band energies, 5 runs (10 atoms, 6×6×6 k-mesh): from 6 s (bands at 256 k-points) to 15 s (bands at 320 k-points) on 16 vCPUs (AMD EPYC), summing to 50 s.", "BoltzTraP2, band interpolation and Boltzmann transport (10 atoms, 7 bands, 816 irreducible k-points): 44 s on 4 vCPUs (AMD EPYC).", "Together these used 18 vCPU-minutes."]}}